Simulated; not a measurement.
{"formula": "MgMoN2", "space_group": "P6_3/mmc", "property": "core-level shift in X-ray photoemission", "of": {"line": "Mg 2p", "reference": "magnesium, in space group 194"}, "method": {"name": "r²SCAN without spin–orbit coupling, with a core electron taken out of one atom in a supercell of 72 atoms, and the valence electrons relaxed (ΔSCF). Our own script subtracts the reference crystal's result", "program": "VASP 6.6.1, with our DFT code and pydefect 0.10.1 for a charged supercell's images", "known_error": "In our tests on 31 lines of mostly covalent crystals with a gap and no oxygen or halogen, it missed the measured shifts by 0.3 eV on average, usually too high, and by about 0.9 in diamond, AlN and ZnS, while in ionic oxides most shifts were about 1 eV too high."}, "notes": ["The hole leaves the supercell charged. The screening part includes a correction of +0.18 eV for its periodic images, with the electrons' permittivity of 6.3 to 13.6 that our DFT code gives in r²SCAN.", "Counted from the valence band's top, as the known error's measurements of such crystals are too, a shift tells as much of that top as of the atom's charge. Counted from the Fermi level, as most spectra are, the line would lie higher by up to that top's real distance from the conduction band. The top is r²SCAN's, whose error differs between kinds of state, so a small shift between two crystals with unlike tops may be the functional's.", "A positive shift is a higher binding energy than the reference's. The initial-state part is from the level's depth in the ground state, and the screening part is positive where the hole is screened less well than in the reference. Satellites, vibrations and surfaces are left out.", "The level's depth is from the crystal's own cell, and the screening part from two runs of the supercell with the same settings, with the hole and without. There the hole's atom is a species of its own, and the others may have softer PAW files.", "The reference was calculated at its measured structure."], "values": {"binding_energy_from_the_valence_band_top_eV": 50.08, "binding_energy_shift_eV": 0.58, "initial_state_part_eV": -0.67, "screening_part_eV": 1.25, "counted_from": "the valence band's top", "reference_counted_from": "the Fermi level"}, "structure": {"cell": {"a": 2.909, "c": 10.527}, "sites": [["Mg", "2a", 0, 0, 0], ["Mo", "2c", "1/3", "2/3", 0.25], ["N", "4f", "1/3", "2/3", 0.6275]], "relaxed_in": "r²SCAN", "starting_structure": "a measured one from the Crystallography Open Database"}, "ground_state": {"method": "r²SCAN", "program": "our DFT code", "energy_above_hull_meV_per_atom": 0, "magnetic_order": "none"}, "notes_on_the_results": {"notes": ["The remaining notes are on the crystal's structure and ground state.", "At its size, the gap in r²SCAN is typically 20 to 40% too narrow, by our tests, and can be under half the real one."]}, "run_times": {"this_property": ["Our DFT code, r²SCAN DFPT permittivity and Born charges with their ground state (8 atoms, 576 k-points, 576-point k-mesh for the field's response in a reduced basis): 43 s on 16 vCPUs (AMD EPYC).", "pydefect, image-charge correction: 2 s on 4 vCPUs (AMD EPYC).", "Its runs, timed or not, include those on its reference."]}}